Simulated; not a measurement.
{"formula": "Cd(H2PO3)2·H2O", "space_group": "P-1", "property": "Bader charges", "method": {"name": "r²SCAN+rVV10, with Bader's analysis of the density", "program": "our DFT code", "known_error": "In our tests on over 100 crystals, our DFT code's and VASP's mean charges of an element differed by 0.01 e in the median, and by about 0.3 e at most, in perchlorates, where our DFT code's match a calculation with all the electrons."}, "notes": ["Sites are numbered by element in the order of the structure's list, and are given only where an element's atoms differ by 0.05 e or more.", "A Bader charge is not an oxidation state: in a salt it's usually smaller, and in an alloy it also counts how the atoms share the space.", "Our own script averages the atoms' charges, and gives any maximum of the density on a bond between two like atoms of a non-metal or metalloid to those atoms.", "The remaining notes are on the crystal's structure and ground state.", "The gap in r²SCAN+rVV10 is typically 20 to 30% too narrow, by our tests."], "values": {"mean_charges_e": {"Cd": 1.47, "H": 0.25, "P": 3.66, "O": -1.47}, "charges_of_unlike_sites_e": {"H1": 0.65, "H2": -0.56, "H3": 0.64, "H4": -0.58, "H5": 0.66, "H6": 0.67, "O1": -1.52, "O2": -1.25, "O3": -1.51, "O4": -1.52, "O5": -1.48, "O6": -1.52, "O7": -1.47}, "mean_basin_volumes_Å3": {"Cd": 14.6, "H": 4.0, "P": 3.8, "O": 16.5}}, "structure": {"cell": {"a": 6.739, "b": 7.369, "c": 7.902, "alpha": 113.59, "beta": 111, "gamma": 94.9}, "sites": [["Cd", "2i", 0.0706, 0.2651, 0.3712], ["H", "2i", 0.1368, 0.8435, 0.0646], ["H", "2i", 0.1357, 0.4377, 0.9404], ["H", "2i", 0.31, 0.7698, 0.9758], ["H", "2i", 0.3714, 0.9501, 0.5994], ["H", "2i", 0.3944, 0.2551, 0.1264], ["H", "2i", 0.4841, 0.3104, 0.6987], ["P", "2i", 0.188, 0.2582, 0.8401], ["P", "2i", 0.3888, 0.7477, 0.5311], ["O", "2i", -0.0018, 0.0799, 0.7678], ["O", "2i", 0.1577, 0.7758, 0.9397], ["O", "2i", 0.1908, 0.6217, 0.5213], ["O", "2i", 0.2508, 0.2716, 0.6788], ["O", "2i", 0.3686, 0.6744, 0.3094], ["O", "2i", 0.3888, 0.2529, 0.3262], ["O", "2i", 0.4083, 0.2571, 0.0043]], "relaxed_in": "r²SCAN+rVV10", "starting_structure": "a measured one from the Crystallography Open Database"}, "ground_state": {"method": "r²SCAN+rVV10", "program": "our DFT code", "energy_above_hull_meV_per_atom": 9, "magnetic_order": "none"}, "run_times": {"this_property": ["Our DFT code, r²SCAN+rVV10 single point with Bader charges (32 atoms, 150 k-points): 26 s on 16 vCPUs (AMD EPYC)."]}}